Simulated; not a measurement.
{"formula": "Mg2Pb", "space_group": "Fm-3m", "property": "a calculation that gave no result", "of": "the cohesive energy", "method": {"name": "diffusion Monte Carlo on cohesion, starting from the crystal as relaxed in r²SCAN", "program": "Quantum ESPRESSO 7.5", "in_general": "Fixed-node diffusion Monte Carlo on LDA's orbitals with ccECP pseudopotentials, extrapolated from two supercells and two time steps, without vibrations or spin–orbit coupling. In our tests this set-up missed twelve simple crystals' measurements without zero-point energy (Goldzak et al., 2022) by 0.05 eV per atom on average and 0.12 at most. r²SCAN's average was 0.06. This set-up missed some compounds of Ti or later groups' metals by up to 0.8. Quantum ESPRESSO gives the crystal's orbitals and size corrections, and QMCPACK its energy. The free atoms are QMCPACK's on PySCF's orbitals, or PySCF's alone for H, Li, Be, Na and Mg. Our own scripts extrapolate the energies."}, "notes": ["Its times may leave out other runs that it had begun."], "structure": {"cell": {"a": 6.828}, "sites": [["Mg", "8c", 0.25, 0.25, 0.25], ["Pb", "4a", 0, 0, 0]], "relaxed_in": "r²SCAN", "starting_structure": "a measured one from the Crystallography Open Database"}, "notes_on_the_results": {"notes": ["The calculation failed on Mg₂Pb in Fm-3m. It has almost no gap in LDA, whose orbitals this tool takes, and the tool is set up only for a clear one."]}, "run_times": {"this_calculation": ["Quantum ESPRESSO, LDA ground states without and with the KZK finite-size correction (3 atoms, 6×6×6 k-mesh, 100 Ry cutoff): 10 s on 16 vCPUs (AMD EPYC)."]}}